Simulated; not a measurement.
{"formula": "Pb3EuI8", "space_group": "R-3m", "property": "relaxed structure and formation energy", "method": {"name": "r²SCAN+rVV10", "program": "dft", "known_error": "On layered crystals in our tests, it missed measured formation enthalpies by 0.08 eV per atom and volumes by 1.9% on average. Its competing phases and elements may have used any of our builds. Put on one zero, their energies agreed within 0.13 meV per atom in nine of ten, but about one magnetic run in fifty ended in another state."}, "notes": ["A learned potential took the relaxation's first steps, and DFT finished it. No distortion of lower symmetry was looked for, except any that an order of spins or orbitals brings, so the crystal may be unstable against one.", "The values with spin–orbit coupling rest on a further run, with no atom moved and the spins started along c. All the others leave it out. In our tests on four compounds of Pb, formation energies lay 0.12 eV per atom below measured enthalpies on average without the coupling, and 0.03 below with it.", "The hull is built from a list of measured and predicted phases of these elements, in the same method. Most of those were relaxed by a learned potential and then loosely by DFT, which in a few left the potential's cell as it was.", "Without spin–orbit coupling, which lowers free atoms of Tl, Pb, Bi and Po, the cohesive energy is too high.", "A label such as Pb1 counts that element's sites, in the structure's order.", "r²SCAN can make the volume of a compound of divalent Eu 5% too small.", "With spin–orbit coupling a gap in r²SCAN+rVV10 is usually too narrow, so it needn't be nearer the real one than the gap without.", "r²SCAN+rVV10 can choose the wrong magnetic order, or give one to a crystal that really has none."], "caution": "Some of these results are doubtful; see the notes after them.", "structure": {"cell": {"a": 4.583, "c": 84.479}, "sites": [["Pb", "3a", 0, 0, 0], ["Pb", "6c", 0, 0, 0.0831], ["Eu", "3b", 0, 0, 0.5], ["I", "6c", 0, 0, 0.1885], ["I", "6c", 0, 0, 0.2724], ["I", "6c", 0, 0, 0.3555], ["I", "6c", 0, 0, 0.4385]], "relaxed_in": "r²SCAN+rVV10", "before_relaxation": {"source": "a calculated one, made by putting other elements into a structure from the Materials Project or the Crystallography Open Database and relaxing it with the learned potential PET-OMat", "space_group": "R-3m", "cell": {"a": 4.687, "c": 90.243}, "sites": [["Pb", "3a", 0, 0, 0], ["Pb", "6c", 0, 0, 0.0833], ["Eu", "3b", 0, 0, 0.5], ["I", "6c", 0, 0, 0.1867], ["I", "6c", 0, 0, 0.2704], ["I", "6c", 0, 0, 0.3538], ["I", "6c", 0, 0, 0.4373]]}}, "values": {"formation_energy_eV_per_atom": -1.01, "energy_above_hull_meV_per_atom": 3, "cohesive_energy_eV_per_atom": 2.95, "band_gap_eV": 0.44, "gap_is_direct": true, "least_direct_gap_eV": 0.44, "density_g_per_cm3": 5.8, "volume_Å3_per_atom": 42.68, "magnetic_order": "ferromagnetic", "kind_of_order_is_decided_in_this_method": false, "net_moment_μB_per_formula_unit": 7.0, "formation_energy_with_spin_orbit_eV_per_atom": -0.939, "band_gap_with_spin_orbit_eV": 0.0, "dimensions_of_bonding": 2, "is_polar": false, "nearest_neighbours_Å": {"Eu–I": 3.23, "Pb–I": 3.24}, "neighbours": {"Pb1 and Pb2": "6 I at 3.24 Å [PbI₆ octahedron]", "Eu": "6 I at 3.23 Å [EuI₆ octahedron]", "I1": "3 Eu at 3.23 Å", "I2, I3 and I4": "3 Pb at 3.24 Å"}, "lowest_mixture_of_other_formulas": [{"formula": "PbI2", "space_group": "P6_3mc", "share_of_atoms": 0.75, "formation_energy_eV_per_atom": -0.732, "structure_is_from": "the Materials Project"}, {"formula": "EuI2", "space_group": "Pnma", "share_of_atoms": 0.25, "formation_energy_eV_per_atom": -1.856, "structure_is_from": "the Materials Project"}], "energy_above_that_mixture_meV_per_atom": 3}, "notes_on_the_results": {"notes": ["Through its 6 I, each Pb shares edges with 6 Pb. Through its 6 I, Eu shares edges with 6 Eu.", "The strongest bonds, judged by their lengths, form layers, and the shortest contact between those is I–I at 4.22 Å.", "The formation energy is relative to fcc Pb, distorted bcc Eu (antiferromagnetic in r²SCAN+rVV10) and solid I₂.", "Another structure of this formula, one from OQMD in space group P3m1, is level with the crystal, and has nearly the same volume.", "The magnetic order is undecided, since the lowest states are too close to rank with confidence.", "The band gap is direct, at the zone-boundary point k = (0, 0, 1.5). Both edges of the gap belong to the majority spin. r²SCAN puts europium's filled 4f states too high, so the real gap may be much wider than r²SCAN's. Here k is in the reciprocal axes of the conventional cell.", "With spin–orbit coupling any gap is at most 0.04 eV."]}, "run_times": {"relaxation_and_ground_state": ["r²SCAN+rVV10 single point, 2 runs (12 atoms, spin-polarised): 17 s (25 k-points) and 21 s (49 k-points, light settings) on 4 vCPUs (Intel Xeon).", "r²SCAN+rVV10 single point, 9 runs (spin-polarised): from 6 s (12 atoms, 64 k-points, light settings) to 2.0 min (48 atoms, 64 k-points, light settings) on 16 vCPUs (Intel Xeon), summing to 4.3 min.", "r²SCAN+rVV10 relaxation, 5 runs (spin-polarised): from 11 s (12 atoms, 128 k-points, 2 steps) to 39 s (24 atoms, 64 k-points, 2 steps) on 16 vCPUs, summing to 1.8 min.", "r²SCAN+rVV10 single point with band energies, 4 runs (12 atoms, spin-polarised): from 16 s (128 k-points, bands at 8 k-points) to 25 s (128 k-points, bands at 51 k-points) on 16 vCPUs (Intel Xeon), summing to 73 s.", "r²SCAN+rVV10+SOC single point with band energies (12 atoms, 49 k-points, bands at 11 k-points): 38 s on 16 vCPUs (Intel Xeon).", "Together these used 2.2 vCPU-hours."]}}